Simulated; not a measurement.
{"formula": "LiCm2HO3", "space_group": "Immm", "property": "electric field gradients and quadrupole couplings", "method": {"name": "r²SCAN", "program": "dft", "known_error": "In our tests on 74 crystals, none a known magnet or with a U, 83 quadrupole couplings lay typically 10% from the measured ones, but small ones can be far off, and in four salts with nearly degenerate d orbitals Fe's Mössbauer splittings were mostly 1.6 to 3 times too large."}, "notes": ["The gradients are for atoms at rest. Vzz is the tensor's principal value of largest size. A coupling is the size of eQVzz/h, for the isotope's tabulated quadrupole moment Q (Stone, IAEA, INDC(NDS)-0833, 2021). A site's number counts its element's sites in the structure's order.", "Spin–orbit coupling is left out, which can move the gradients at and beside Cm. In our tests it moved some heavy elements' by next to nothing, and Bi's in Bi₂Se₃ by over half.", "The gradients are those of the magnetic state, whose order, uneven filling of the orbitals or slight distortion can give a site a gradient or an asymmetry that the structure's symmetry forbids. Where it makes a site's atoms differ, the largest is given. An NQR line leaves out the hyperfine field of that order, which would split it.", "Our tests had no ²H. Where water or a CH₃, NH₃ or NH₄ group turns, a measured coupling is an average, and can be far smaller.", "The remaining notes are on the crystal's structure and ground state.", "Nearly all the compounds of Cm from which the hull is built are copies of like elements' compounds, so a missing competing phase is likelier than usual.", "The gap in r²SCAN is typically 20 to 30% too narrow, by our tests.", "With spin–orbit coupling a gap in r²SCAN is usually too narrow, so it needn't be nearer the real one than the gap without.", "r²SCAN can choose the wrong magnetic order, or give one to a crystal that really has none."], "caution": "Some of these results are doubtful; see the notes after them.", "values": {"sites": {"Li": {"Vzz_1e21_V_per_m2": -0.3, "asymmetry": 0.3, "Vzz_axis": "along b (towards a neighbouring O)", "isotope": "7Li", "quadrupole_coupling_size_MHz": 0.288, "highest_NQR_line_MHz": 0.146}, "Cm": {"Vzz_1e21_V_per_m2": null}, "O1": {"Vzz_1e21_V_per_m2": -4.35, "asymmetry": 0.03, "isotope": "17O", "quadrupole_coupling_size_MHz": 2.69, "highest_NQR_line_MHz": 0.808}, "O2": {"Vzz_1e21_V_per_m2": -2.56, "asymmetry": 0.07, "isotope": "17O", "quadrupole_coupling_size_MHz": 1.58, "highest_NQR_line_MHz": 0.475}, "H": {"Vzz_1e21_V_per_m2": 0.27, "asymmetry": 0.15, "isotope": "2H", "quadrupole_coupling_size_MHz": 0.019, "highest_NQR_line_MHz": 0.015}}}, "structure": {"cell": {"a": 3.463, "b": 3.664, "c": 12.486}, "sites": [["Li", "2a", 0, 0, 0], ["Cm", "4i", 0, 0, 0.3641], ["O", "2d", 0.5, 0, 0.5], ["O", "4i", 0, 0, 0.1764], ["H", "2b", 0, 0.5, 0.5]], "relaxed_in": "r²SCAN", "starting_structure": "a calculated one, made by putting other elements into a structure from the Materials Project or the Crystallography Open Database, with its cell estimated from like compounds, by learned potentials and a fit to DFT's volumes"}, "ground_state": {"method": "r²SCAN", "program": "dft", "energy_above_hull_meV_per_atom": 9, "magnetic_order": "antiferromagnetic"}, "notes_on_the_results": {"notes": ["In 10²¹ V/m², Vzz comes out as −29.8 (asymmetry 0.92) at Cm. That isn't given as a value, since the f shell may be partly filled, and this calculation can't be relied on for which of its orbitals are filled.", "Where the asymmetry is near 1, Vzz's sign and axis say little."]}, "run_times": {"this_property": ["r²SCAN single point with electric field gradients (7 atoms, 480 k-points, spin-polarised): 23 s on 4 vCPUs (AMD EPYC)."]}}